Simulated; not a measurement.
{"material": "amorphous Sb₃₂Ge₂₅Ga₁₃Se₃₀", "nominal_atomic_percent": {"Ga": 13.0, "Ge": 25.0, "Sb": 32.0, "Se": 30.0}, "how_its_cells_were_made": "A learned potential (a NEP) cooled 6 melts of about 100 atoms (starting temperature 1200 K) at 0.7 K/ps, under 0.3 GPa, and another, PET-MAD, annealed them. VASP, in r²SCAN+rVV10 without spin, then relaxed each glass's atoms and volume at 0 K. The melts were cooled under a load, which was chosen to bring six trial glasses near their measured densities. So fast a quench leaves more disorder than a real glass has, and the composition may really crystallise or unmix.", "cell": "Number 6 of 6. One cell's values scatter about the glass's.", "atoms_in_the_cell": {"Ga": 13, "Ge": 26, "Sb": 33, "Se": 31}, "structure": {"method": "A learned potential's quench, last relaxed in r²SCAN+rVV10 by our DFT code.", "cubic_cell_side_angstrom": 14.278, "positions_angstrom": {"Ga": [[0.09, 7.51, 5.26], [4.72, 7.34, 0.19], [4.14, 0.58, 9.95], [5.59, 9.38, 9.35], [1.7, 11.15, 4.5], [3.34, 8.63, 3.77], [11.24, 12.9, 7.97], [10.44, 6.23, 6.43], [2.42, 9.38, 7.22], [11.45, 8.57, 3.19], [4.22, 10.31, 1.28], [1.94, 8.34, 12.91], [7.16, 12.49, 2.59]], "Ge": [[5.98, 7.29, 6.36], [7.47, 7.35, 12.19], [8.67, 10.7, 11.51], [12.47, 2.18, 13.79], [3.19, 9.98, 9.44], [3.53, 7.17, 6.86], [2.18, 0.48, 13.3], [3.18, 1.73, 1.0], [6.87, 6.09, 4.27], [7.01, 6.27, 8.36], [6.1, 2.73, 5.62], [3.63, 6.11, 10.38], [6.94, 1.85, 3.46], [9.38, 6.91, 8.65], [9.39, 1.31, 3.12], [9.72, 12.94, 11.9], [10.01, 2.49, 13.64], [9.04, 13.69, 1.58], [9.94, 11.84, 4.66], [0.93, 0.91, 11.17], [10.01, 0.01, 5.1], [5.87, 7.16, 10.33], [12.36, 9.7, 12.69], [1.43, 0.54, 4.15], [8.81, 0.34, 13.61], [4.7, 0.73, 6.06]], "Sb": [[7.89, 9.49, 13.75], [9.97, 2.41, 8.77], [9.13, 3.52, 11.33], [13.94, 2.34, 3.48], [9.98, 9.44, 9.44], [9.3, 13.95, 9.49], [13.03, 11.64, 9.41], [12.59, 4.22, 10.25], [0.7, 13.09, 0.48], [6.25, 1.08, 13.51], [7.53, 3.7, 7.66], [12.65, 1.48, 11.2], [0.15, 5.42, 12.03], [7.3, 12.45, 8.04], [1.01, 13.38, 9.18], [9.05, 4.34, 1.11], [12.18, 8.1, 10.63], [4.45, 13.13, 7.89], [1.64, 3.7, 2.02], [9.85, 6.32, 11.34], [10.57, 8.94, 0.42], [12.4, 12.43, 12.1], [5.64, 2.94, 1.33], [6.25, 3.35, 11.69], [1.99, 11.6, 11.13], [13.65, 4.44, 0.31], [2.9, 13.7, 2.29], [2.79, 4.15, 12.06], [4.08, 13.3, 12.12], [13.9, 4.29, 7.57], [12.85, 0.43, 1.54], [10.95, 6.04, 14.04], [11.02, 12.02, 0.98]], "Se": [[4.17, 9.43, 13.25], [0.33, 12.95, 5.09], [2.58, 6.34, 14.19], [7.96, 10.76, 3.96], [10.41, 10.96, 6.75], [2.36, 2.41, 9.9], [5.33, 8.37, 2.39], [4.9, 4.56, 4.78], [3.86, 10.43, 5.39], [6.57, 5.92, 13.9], [11.88, 11.11, 3.31], [6.2, 1.78, 9.63], [6.5, 11.29, 10.62], [11.7, 4.19, 6.23], [2.38, 6.64, 4.71], [3.22, 5.2, 8.2], [13.84, 6.86, 7.52], [13.43, 7.27, 3.1], [10.71, 3.26, 2.81], [2.59, 1.8, 5.81], [1.97, 7.97, 10.46], [1.94, 9.98, 2.29], [9.87, 7.98, 4.83], [11.9, 0.4, 6.46], [5.55, 14.16, 3.83], [14.26, 9.14, 14.03], [5.64, 12.12, 0.8], [6.73, 9.44, 7.2], [8.64, 4.71, 5.47], [8.02, 0.25, 6.37], [0.3, 9.78, 6.07]]}}, "density": {"method": "The volume that VASP's r²SCAN+rVV10 gave after the learned potential's quench.", "known_error": "It was about 4% under the measured density in 32 chalcogenide glasses and films.", "g_per_cm3": 5.28}, "thermal_conductivity": {"method": "Calculated by the harmonic theory of Allen and Feldman, in r²SCAN+rVV10 without spin, by our plane-wave PAW DFT code. That relaxed the cell's atoms again at its volume, to 0.003 eV/Å, and found its force constants by perturbation theory, at 420 eV and Γ. They were interpolated to 4×4×4 wavevectors. The long-ranged forces of the Born charges are left out in this cell, and the levels there are smeared by 0.05 eV. A mode's diffusivity sums its couplings to the others by the heat flux, and we gave that sum's delta function a Gaussian's standard deviation of 0.42 meV, which is four spacings of the lower half of the modes. The modes have Bose–Einstein statistics, and the structure is frozen at every temperature. Anharmonicity, the long free paths of sound waves, any electrons' heat and a film's interfaces are left out.", "known_error": "It usually reads low, and it failed its check on changes. For about 35 chalcogenide glasses and films at room temperature, it gave a median of about 0.75 of the measured value, and 0.6 to 1.15 for eight in ten. Most bulk selenides read about 0.7, as did Ge₂Sb₂Te₅, the best-measured film, while one laboratory's films and two Te-rich glasses mostly read high. It followed the changes among bulk Ge–Ga–Se glasses, but among like tellurides it did worse than assuming none. Other temperatures are unchecked, and many such glasses soften or crystallise below 600 K.", "at_300_k_w_per_m_k": 0.177, "along_x_y_and_z_at_300_k_w_per_m_k": [0.172, 0.17, 0.189], "by_temperature_w_per_m_k": {"100 K": 0.16, "150 K": 0.17, "200 K": 0.174, "250 K": 0.176, "300 K": 0.177, "400 K": 0.178, "500 K": 0.179, "600 K": 0.179}, "notes_on_the_results": {"cautions": ["Its response to a field was very uneven, or off by over 10% by the program's estimate, so it was run again without the field."]}}, "run_times": ["r²SCAN+rVV10 relaxation, perturbation theory with a field and Allen–Feldman sums in our DFT code (103 atoms): 3,639 s on 16 vCPUs (AMD EPYC).", "r²SCAN+rVV10 relaxation, perturbation theory and Allen–Feldman sums in our DFT code (103 atoms): 3,546 s on 16 vCPUs (AMD EPYC)."]}